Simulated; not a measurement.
{"step": "N(CH3)2* → CH3NCH2* + H*", "covered_by": "C*, 12 in the cell, or 8.9 a nm²", "face": "Mo₃Si(110)", "about": "Part of a network of reactions for the thermal atomic layer deposition of Mo3Si on itself. The slab was cut from the crystal at rev-vdW-DF2's lattice (a = 4.891 Å), and is 6.7 Å thick, with its lowest 44% of atoms held and Si outermost. In rev-vdW-DF2 it had the lowest surface energy of 15 endings of 5 low-index faces that aren't polar, each in its smallest cell, at chemical potentials midway between those of the film's equilibria with its two neighbouring solids. In rev-vdW-DF2's tests of this slab with Cl, CO and an adatom, a finer k-mesh than the energies' moved an energy of adsorption by up to 0.008 eV (0.5%), a wider cell (where the site was the same) by 0.005 eV (0.3%), and more held layers by 0.05 eV (3.1%), where the percentages are of those energies' mean size.", "method": "Plane-wave PAW DFT in our DFT code. rev-vdW-DF2 made the structures and vibrations, from starts that learned potentials proposed, and r²SCAN+rVV10, optB88-vdW and RPBE are single points on those structures. optB88-vdW is close kin to rev-vdW-DF2, so their agreement shows little. RPBE has no dispersion, so it binds large fragments too weakly, to the slab and to each other. A star marks what is adsorbed. Energies are electronic, with no zero-point energy unless they say so. PET-MAD ran with D3 dispersion. The slab is Mo48Si24, with its lowest 32 atoms held, in a cell of 1.35 nm² by 25 Å, with a dipole correction. Its k-mesh is 2×2 shifted for structures and 3×3 shifted for energies, which are extrapolated from a Gaussian smearing of 0.2 eV. Each energy had a search for lower electronic states. rev-vdW-DF2's also tested for a magnet, and the other methods have spin only where it found one. In a bond or a structure the slab's atoms are marked (s) and the layer's (l), and z is from the slab's highest atom under the layer alone. Atoms count as bonded within 1.22 times the sum of their covalent radii plus 0.1 Å, and hollows of different stacking aren't told apart. Wavenumbers are with the slab held still, so by the reduced mass the stretch of a bond to one of its atoms is too low, by up to about half where that atom is much the lighter. The layer is held still too, so the stretch of a heavy atom's bond to one of its light atoms can be several times too low. The layer's copies are spectators, and whatever the equation names is added to them. Every structure has that same count, which stay whole on the slab but are arranged anew, and its energy is taken against the layer alone, as its own search arranged it, which needn't be the lowest way. What is added can squeeze the spectators into the rest of a small cell, which can cost more than on a wide face at this coverage. Only a metal atom that is added, bare or in a complex, may bond to spectators, and not if one of its ligands is their like. Any other bond to one counts as another species, and so as another step. Whether such a layer would form, or last at a process's temperature, isn't tested here. Each reactant and product is at its lowest found, in a cell of its own with the whole layer.", "the_layer_alone_in_rev-vdW-DF2": {"copies_by_their_bonds": {"C to 2 Mo and 2 Si": 6, "C to 3 Mo and 1 Si": 2, "C to 4 Mo and 1 Si": 2, "C to 5 Mo and 1 Si": 2}, "copies_under_a_slab_atom": 4, "it_rebuilds_the_face": "It moves atoms of the slab by up to about 1.6 Å."}, "search": "The learned potential PET-MAD began 18 scans and 40 guesses with the bonds half made, tried tops in 64 further arrangements of the spectators, and refined the lowest. DFT tried 3 of its lowest paths, and a lower one may exist. Moves between sites, of the spectators too, are taken to be faster than the step.", "known_errors": ["Against 15 barriers of small molecules on Ru, Rh, Ir and NiAl, derived from measurements (three are those of functionals that match molecular beams, one of them RPBE), the mean absolute error was 0.41 eV (46% of the mean size) in rev-vdW-DF2, 0.50 (55%) in r²SCAN+rVV10, 0.35 (39%) in optB88-vdW and 0.16 (18%) in RPBE. On average rev-vdW-DF2 put the 7 from the gas 0.56 eV (77%) too low, the 5 splittings on the surface 0.29 eV (31%) too low and the 3 recombinations 0.28 eV (22%) too high. In rev-vdW-DF2, 29 differences between them of over 0.2 eV (0.87 on average) were 58% off, and 86% had the right sign. So rev-vdW-DF2 missed our pass mark (0.2 eV and 25%, with differences under 50% off and 85% right in sign). RPBE met it. Trends between faces are barely tested. No measured case had a halogen, a precursor or a large ligand, or was on Mo or a silicide.", "That check is of clean faces. Among spectators only two values were checked, water's binding among O on Ru and CO's barrier to burning among O on Rh (with 0.44 of a layer, against the measured 0.5), and the mean absolute error was 0.18 eV (20% of the mean size) in rev-vdW-DF2, 0.33 (37%) in r²SCAN+rVV10, 0.18 (21%) in optB88-vdW and 0.27 (30%) in RPBE. These are too few for a pass.", "A lower arrangement may exist. A fragment that is no step's reactant has seldom had such a start.", "Of 161 random states and tops on covered faces, a search twice as long from another seed found one lower by over 0.1 eV for 29 (18%), by 1.12 eV at most, and only a higher one for 25. It found one for 1 of the 2 that had none.", "In 14 random cases with no spin in the narrower cells, VASP's r²SCAN+rVV10 gave the saddles' heights over their two ends within 0.008 eV of this program's on average (1.0% of their mean size), and 0.04 eV at worst."], "outcome": "The top is a saddle that was converged on DFT's forces, with a negative curvature along its mode. DFT relaxations from its two sides gave the structures before and after it. Those could stop at 0.05 eV/Å, so either may be a shelf and no true minimum.", "top_above_the_reactants_eV": {"covered": {"r²SCAN+rVV10": 1.43, "optB88-vdW": 1.6, "RPBE": 1.61}, "clean": {"r²SCAN+rVV10": 1.01, "optB88-vdW": 1.02, "RPBE": 1.06}}, "top_above_the_products_eV": {"covered": {"r²SCAN+rVV10": 0.87, "optB88-vdW": 1.13, "RPBE": 0.89}, "clean": {"rev-vdW-DF2": 0.57, "r²SCAN+rVV10": 0.6, "optB88-vdW": 0.58, "RPBE": 0.51}}, "reaction_energy_eV": {"covered": {"rev-vdW-DF2": 0.52, "r²SCAN+rVV10": 0.56, "optB88-vdW": 0.46, "RPBE": 0.72, "range": "0.26 eV, 46% of their mean size (0.10 eV without RPBE)", "signs": "agree"}, "clean": {"rev-vdW-DF2": 0.37, "r²SCAN+rVV10": 0.41, "optB88-vdW": 0.44, "RPBE": 0.55}}, "rise_of_the_top_from_the_clean_face_eV": {"r²SCAN+rVV10": -0.1, "signs": "differ"}, "rates": {"about": "By transition-state theory, at kT/h over the highest in free energy of the top and the two sides, with no tunnelling, diffusion or count of equivalent paths. Where two fragments meet, a constant is per site, and is to be multiplied by both coverages. The adsorbate's atoms vibrate harmonically on a rigid slab, with imaginary modes and those under 50 cm⁻¹ raised to that, which understates the entropy of what is loosely bound. They leave out the layer's own vibrations and the entropy of its arrangements.", "°C": [200, 300, 400], "forward": {"rev-vdW-DF2_zero_point_change_to_the_top_eV": -0.16, "rev-vdW-DF2_prefactor_over_the_top_at_300_°C_per_s": "1.6e+12", "log10_rate_constant_per_s": {"rev-vdW-DF2": [-1.6, 0.8, 2.5], "r²SCAN+rVV10": [-1.3, 1.1, 2.8], "optB88-vdW": [-3.1, -0.4, 1.5], "RPBE": [-3.2, -0.5, 1.4], "range": [1.9, 1.6, 1.4], "range_without_RPBE": [1.8, 1.5, 1.3]}}, "backward": {"rev-vdW-DF2_zero_point_change_to_the_top_eV": -0.04, "rev-vdW-DF2_prefactor_over_the_top_at_300_°C_per_s": "7.7e+12", "log10_rate_constant_per_s": {"rev-vdW-DF2": [3.3, 5.0, 6.2], "r²SCAN+rVV10": [4.0, 5.6, 6.7], "optB88-vdW": [1.2, 3.3, 4.7], "RPBE": [3.8, 5.4, 6.5], "range": [2.8, 2.3, 2.0], "range_without_RPBE": [2.8, 2.3, 2.0]}}}, "in_rev-vdW-DF2": {"apart": {"N(CH3)2*": "N to 1 Si", "CH3NCH2*": "C to 1 Mo; N to 1 Si", "H*": "H to 1 Si"}, "along_the_path": {"before": {"eV_against_the_top_on_the_structures_mesh": -0.96, "parting_C1–H3_Å": 1.1, "bonded": "N to 1 Si"}, "top": {"eV_against_the_top_on_the_structures_mesh": 0.0, "parting_C1–H3_Å": 1.66, "bonded": "C to 1 Mo; H to 2 Mo; N to 1 Si"}, "after": {"eV_against_the_top_on_the_structures_mesh": -0.17, "parting_C1–H3_Å": 2.08, "bonded": "C to 1 Mo; H to 2 Mo; N to 1 Si"}}, "at_the_top": {"bonds_to_the_slab_Å": {"C1–Mo(s)": [2.48], "H3–Mo(s)": [1.77, 2.15], "N5–Si(s)": [1.76]}, "own_bonds_Å": {"C1–H2": 1.1, "C1–H4": 1.1, "C1–N5": 1.43, "C6–H7": 1.1, "C6–H8": 1.1, "C6–H9": 1.11}, "bader_charge_e": -0.93, "bader_charges_e": {"C1": 0.19, "H2": 0.03, "H3": -0.19, "H4": 0.05, "N5": -1.38, "C6": 0.34, "H7": 0.01, "H8": 0.01, "H9": 0.01}, "work_function_eV": {"the_layer_alone": 4.73, "with_it": 4.49}, "wavenumbers_cm-1": "787i 61 146 169 180 264 344 402 551 655 786 919 1029 1080 1094 1185 1214 1394 1415 1426 1451 1675 2889 2951 2964 3003 3022", "to_the_nearest_spectators_Å": ["H3–C(l) 2.41", "C1–C(l) 2.81", "H4–C(l) 2.93"], "structure_Å": "C1 0.00 0.00 0.81; H2 0.23 -0.83 1.49; H3 0.85 -0.68 -0.43; H4 -1.06 0.27 0.87; N5 0.88 1.11 1.01; C6 1.84 0.97 2.11; H7 2.50 1.85 2.14; H8 1.31 0.91 3.07; H9 2.47 0.07 1.99; Mo(s) -0.58 -0.76 -1.48; Mo(s) 2.51 -0.94 -1.77; Si(s) 1.38 1.94 -0.45; C(l) 2.35 -2.56 -0.36; C(l) 0.02 1.41 -1.62; C(l) -3.39 1.58 -0.33"}}, "doubts": ["Some of these results are doubtful; see the notes after them."], "notes_on_the_results": {"doubts": ["N(CH3)2*, with the layer, moves an atom of the slab by about 1.59 Å, so it doesn't simply lie on the face as that was cut.", "CH3NCH2*, with the layer, moves an atom of the slab by about 1.58 Å, so it doesn't simply lie on the face as that was cut.", "H*, with the layer, moves an atom of the slab by about 1.59 Å, so it doesn't simply lie on the face as that was cut.", "The top, with the layer, moves an atom of the slab by about 1.62 Å, so it doesn't simply lie on the face as that was cut."]}, "run_times": ["a search for a fragment's layers with the learned potential PET-MAD (92 atoms): 2,992 s on 16 vCPUs (AMD EPYC).", "anneals by molecular dynamics, and relaxations with a learned potential, and not DFT (84 atoms): 124 s on one shared H100.", "relaxations with a learned potential, and not DFT (84 atoms): 2 s on one shared H100.", "rev-vdW-DF2 relaxation of a slab in our DFT code, 5 runs (84 atoms): 81 to 134 s each on 16 vCPUs (AMD EPYC).", "rev-vdW-DF2 single point on a slab in our DFT code, with a search for lower electronic states, 4 runs (84 to 93 atoms): 30 to 656 s each on 16 vCPUs (AMD EPYC, Intel Xeon).", "a search for a fragment's poses with the learned potential PET-MAD (81 atoms): 355 s on 16 vCPUs (AMD EPYC).", "a search for a step's saddles with the learned potential PET-MAD, 2 runs (81 to 93 atoms): 612 to 1,285 s each on 16 vCPUs (AMD EPYC).", "a search for a fragment's poses among spectators with the learned potential PET-MAD (93 atoms): 857 s on 16 vCPUs (AMD EPYC).", "rev-vdW-DF2 search for a saddle and its ends in our DFT code, with the learned potential PET-MAD choosing the steps (93 atoms): 1,804 s on 16 vCPUs (AMD EPYC).", "r²SCAN+rVV10 single point on a slab in our DFT code, with a search for lower electronic states, 2 runs (84 to 93 atoms): 147 to 506 s each on 16 vCPUs (AMD EPYC, Intel Xeon).", "optB88-vdW single point on a slab in our DFT code, with a search for lower electronic states, 2 runs (84 to 93 atoms): 82 to 186 s each on 16 vCPUs (AMD EPYC, Intel Xeon).", "RPBE single point on a slab in our DFT code, with a search for lower electronic states, 2 runs (84 to 93 atoms): 49 to 133 s each on 16 vCPUs (AMD EPYC, Intel Xeon).", "rev-vdW-DF2 force constants of an adsorbate by finite differences in our DFT code, 2 runs (93 atoms): 716 to 878 s each on 16 vCPUs (AMD EPYC, Intel Xeon)."]}